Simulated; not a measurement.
{"formula": "YbMgNiH4", "space_group": "P2_13", "property": "lattice thermal conductivity", "of": {"temperature_K": 300}, "method": {"name": "the phonons' Boltzmann equation with three-phonon, four-phonon and isotope scattering, and wave-like tunnelling between branches, on forces from r²SCAN", "program": "The DFT code, phono3py 4.13 and FourPhonon 1.3, with our own scripts for the force constants", "known_error": "In our tests near 300 K, some in PBEsol, crystals that were too anharmonic for this method or had imaginary modes came out at 0.3 to 4 times the measured value."}, "notes": ["The crystal is taken as perfectly ordered, and any mixing of its elements on one kind of site, as in a solid solution, would usually lower the conductivity, and greatly if their masses differ widely.", "Wavevectors q are in the reciprocal axes of the conventional cell.", "The values leave out spin–orbit coupling.", "The remaining notes are on the crystal's structure and ground state.", "r²SCAN binds trivalent Yb too weakly, by about 0.6 eV for each Yb atom beyond its usual error, and divalent YbCl₂ by 0.4, in our tests against measurement.", "r²SCAN puts ytterbium's filled 4f states too high, so the real gap may be much wider than r²SCAN's.", "With spin–orbit coupling a gap in r²SCAN is usually too narrow, so it needn't be nearer the real one than the gap without."], "caution": "Some of these results are doubtful; see the notes after them.", "values": {"conductivity_W_per_m_K": null}, "structure": {"cell": {"a": 6.608}, "sites": [["Yb", "4a", 0.3501, 0.3501, 0.3501], ["Mg", "4a", 0.6585, 0.6585, 0.6585], ["Ni", "4a", 0.0444, 0.0444, 0.0444], ["H", "4a", 0.9069, 0.9069, 0.9069], ["H", "12b", 0.0604, 0.5584, 0.2408]], "relaxed_in": "r²SCAN", "starting_structure": "a calculated one from the Materials Project"}, "ground_state": {"method": "r²SCAN", "program": "dft", "energy_above_hull_meV_per_atom": 24, "magnetic_order": "none"}, "notes_on_the_results": {"notes": ["The conductivity isn't settled, since at 300 K the calculated widths of its phonons are on average 13.8% of their frequencies, and we trust this perturbation theory only up to 8%. The fitted force constants give no imaginary phonon.", "The solution itself came to 0.64 W/(m K), as a mean over directions. That and the figures below may be far off, and count as no values. In our tests, crystals that were too anharmonic mostly came out at 0.4 to 0.9 times their measured conductivities, but CuI at 4 times. The force constants were fitted to the forces in 50 randomly displaced supercells, with Born charges found by perturbation theory with r²SCAN.", "The heat capacity is 2.26 MJ/(m³ K). In displacements as large as classical thermal motion's, the cubic forces are 27% of the harmonic ones. The strongest bonds set that figure, which says little of a loosely held atom. Over all the modes, most of which carry little heat, the phonons' widths are on average 13.8% of their frequencies. Four-phonon collisions make 13% of the scattering of those that carry the heat.", "Half of the heat is carried by phonons below 81 cm⁻¹, and nine tenths below 181, in a spectrum that reaches 1609 and whose widest gap runs from 893 to 1493. Half is carried by free paths of over 2.4 nm, in modes that hold 7.2% of the heat capacity. Half is carried by phonons that are faster than 1.0 km/s, and half by those that live longer than 2.5 ps. These medians follow whichever modes still carry the heat, so more scattering can raise them.", "By frequency, 13% of the heat is carried below 40 cm⁻¹, and from there, in steps of 20 cm⁻¹, the shares are 11, 25, 3, 1, 15, 11, 9 and 7%, with 4% above 200. By branch, counted from the lowest at each wavevector, the first 6 carry 1, 3, 2, 3, 18 and 7%, and the other 78 together 68%.", "These are the 8 modes with the largest shares of the heat on this mesh of 125 wavevectors, each with its number of equivalent wavevectors, its frequency, speed and lifetime, and their joint share: branch 5 at q = (1/5, 0, 0), ×6, 36 cm⁻¹, 1.8 km/s, 6.2 ps, 5.5%; branch 7 at q = (1/5, 1/5, 0), ×12, 62 cm⁻¹, 2.4 km/s, 1.4 ps, 4.1%; branch 17 at q = (2/5, 2/5, 1/5), ×24, 136 cm⁻¹, 0.97 km/s, 4.5 ps, 2.9%; branch 7 at q = (1/5, 1/5, 1/5), ×8, 70 cm⁻¹, 1.8 km/s, 2.8 ps, 2.7%; branch 5 at q = (2/5, 2/5, 1/5), ×24, 62 cm⁻¹, 1.2 km/s, 2.5 ps, 2.6%; branch 21 at q = (2/5, 1/5, 1/5), ×24, 171 cm⁻¹, 1.3 km/s, 2.2 ps, 2.6%; branch 2 at q = (1/5, 0, 0), ×6, 21 cm⁻¹, 1.2 km/s, 5.9 ps, 2.5%; branch 5 at q = (1/5, 1/5, 1/5), ×8, 43 cm⁻¹, 1.7 km/s, 2.5 ps, 2.2%. The modes nearest Γ also stand for the longer waves that the mesh misses, so their shares, and those of the lowest frequencies, depend on the mesh.", "It would be 14% higher without four-phonon scattering, 5% higher with one isotope of each element, and the same by relaxation times. Tunnelling between modes gives 32% of it, or 0.20 W/(m K), which is left out of the shares of the heat above. Our own correction for the longest sound waves, which phono3py's mesh samples poorly, gives 5% of the conductivity. In grains of 100 nm, whose walls scatter every phonon, it is 0.63 W/(m K), or 98% as much. That includes 0.20 W/(m K) of tunnelling, which was calculated again with the walls' scattering added to the modes' widths. Of the heat in those grains, tunnelling aside, half is carried below 82 cm⁻¹ and nine tenths below 181, and the lowest three branches carry 5%. Tunnelling isn't calculated again for the mean values without four-phonon scattering and with one isotope of each element, but is held at 0.20 W/(m K).", "By the fitted force constants, the lowest optical mode at Γ is 26 cm⁻¹, with 99% of its kinetic energy on Yb; and the lowest mode of the waves that double the cell, at X, is 22 cm⁻¹, with 96% of its kinetic energy on Yb. Under 40 cm⁻¹ the fit can be off by tens of cm⁻¹, and can hide a weak instability. A mode can be low because its atoms are heavy, so these shares needn't show which atom is held most loosely.", "At 300 K its phonons are strongly damped. Heat then also shifts their frequencies, which is left out, and can change the value by a third or more. Hydrogen's zero-point motion is large, and its effect on the force constants is left out. In our test, r²SCAN gave LiH 1.5 times its measured conductivity, and NaH 3 times a pressed pellet's.", "A separate calculation of its harmonic spectrum, by frozen waves, found no imaginary mode at its own wavevectors."]}, "run_times": {"this_property": ["Drawing of randomly displaced supercells: 2 s on 4 vCPUs (AMD EPYC).", "r²SCAN single point, 54 runs: from 10 s (112 atoms, 4 k-points) to 97 s (140 atoms, 12 k-points) on 16 vCPUs, summing to 34 min.", "r²SCAN DFPT permittivity and Born charges with their ground state (28 atoms, 128 k-points, 360-point k-mesh for the field's response in a reduced basis): 19 min on 16 vCPUs (Intel Xeon).", "phono3py and FourPhonon, phonon Boltzmann transport with three-phonon scattering and randomly sampled four-phonon processes, after a fit of force constants to given forces (28 atoms, 125 three-phonon q-points): 2.4 min on 16 vCPUs (AMD EPYC).", "Together these used 15 vCPU-hours."]}}